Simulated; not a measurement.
{"formula": "Sr4Rh3Zn", "space_group": "Pmm2", "property": "magnetic ground state among collinear orders", "method": {"name": "r²SCAN", "program": "dft", "known_error": "On metals with no moment on V to Ni or in an f shell in our tests, it told rightly whether a magnet has a net moment or is an antiferromagnet in 4 of 7, gave moments to 7 of 18 that have no magnetic order, and made weak magnets' moments several times too large. Its competing phases and elements may have used any of our builds. Put on one zero, their energies agreed within 0.13 meV per atom in nine of ten, but about one magnetic run in fifty ended in another state."}, "notes": ["The moments are spins alone, and a site's is that within a sphere whose radius is about 0.4 of its atom's shortest bond.", "A label such as Rh1 counts that element's sites, in the structure's order."], "caution": "Some of these results are doubtful; see the notes after them.", "structure": {"cell": {"a": 4.489, "b": 4.609, "c": 10.796}, "sites": [["Sr", "1a", 0, 0, 0], ["Sr", "1b", 0, 0.5, 0.4969], ["Sr", "1c", 0.5, 0, 0.2952], ["Sr", "1d", 0.5, 0.5, 0.7734], ["Rh", "1a", 0, 0, 0.6824], ["Rh", "1b", 0, 0.5, 0.1883], ["Rh", "1c", 0.5, 0, 0.5959], ["Zn", "1d", 0.5, 0.5, 0.0928]], "relaxed_in": "r²SCAN", "starting_structure": "a calculated one from the Alexandria database"}, "values": {"magnetic_order": "antiferromagnetic", "kind_of_order_is_decided_in_this_method": false, "net_moment_μB_per_formula_unit": 0.0, "site_moments_μB": {"Rh1": [0.3, -0.3], "Rh3": [0.3, -0.3]}, "list_of_orders": [{"order": "the ground state's order (spins opposed in none of the Rh1–Rh1 pairs at 4.61 Å and all of the Rh1–Rh3 pairs at 10.12 Å)", "energy_meV_per_magnetic_atom": -0.2}, {"order": "parallel spins", "energy_meV_per_magnetic_atom": 0}, {"order": "spins opposed in all of the Rh1–Rh1 pairs at 4.61 Å and none of the Rh1–Rh3 pairs at 10.12 Å", "energy_meV_per_magnetic_atom": 3.1}]}, "ground_state": {"method": "r²SCAN", "program": "dft", "energy_above_hull_meV_per_atom": 34}, "notes_on_the_results": {"notes": ["By their coarse meshes of k-points, the list's energies can be several meV off.", "The magnetic order is undecided, since the lowest states are too close to rank with confidence. One of them has a net moment of 0.5 μB per formula unit, and the values are for another. Spins are parallel out to 10.09 Å, and opposed in all of the Rh1–Rh3 pairs at 10.12 Å and in none of the Rh1–Rh1 pairs at 10.25 Å. The spins form (001) layers 0.9 to 9.9 Å apart, two up and two down. DFT often gives a metal weak moments that the real one lacks, so this one's may not be real.", "This is the lowest state found from 11 collinear starts. The list's distances and energies, per magnetic atom, are from rougher runs with fewer k-points, on the structure relaxed from parallel spins. With the full k-points, and relaxed only where that promised a gain, this state lies 0.3 meV per magnetic atom below parallel spins. Relaxing this order promised next to no gain, so its structure is the one to which the parallel start relaxed. The list leaves out further states, from +3.5 up. The atoms that count as magnetic here are 2/3 of the Rh.", "The ground state leaves out spin–orbit coupling, which is strong on Rh, and can change or remove the moments, and with them the order and any gap."]}}